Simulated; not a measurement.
{"formula": "KAuI2", "space_group": "R-3m", "property": "refractive index and optical absorption", "method": {"name": "r²SCAN+rVV10 by independent particles, moved to HSE06's gap, without excitons, local fields, phonons or spin–orbit coupling", "program": "dft", "known_error": "In our tests on 54 crystals with direct gaps over 1.2 eV, it missed the refractive index measured below the gap by 3% on average, while Abbe numbers were about a quarter too high, and absorption near the edge was often only half the measured."}, "notes": ["If p, d or f levels of Au and I form a band edge, spin–orbit coupling mixes them, which can brighten a weak or forbidden transition, though not one that parity forbids.", "The onsets rest on HSE06's gap, which is too narrow in such halides, and leave out excitons, which lower a real edge and so take back part of that error. In our tests on five, that gap lay from 1.5 eV under the measured edge of absorption to 0.3 above it.", "The remaining notes are on the crystal's structure and ground state.", "In our tests on compounds of Rh, Ir, Pd, Pt or Au with oxygen or a halogen, the gap in r²SCAN+rVV10 was typically 30 to 50% narrower than HSE06's, which may itself be too wide.", "With spin–orbit coupling a gap in r²SCAN+rVV10 is usually too narrow, so it needn't be nearer the real one than the gap without."], "caution": "Some of these results are doubtful; see the notes after them.", "values": {"refractive_index_at_long_wavelengths": 1.74, "electronic_permittivity": 3.02, "refractive_index_at_589_nm": 1.78, "refractive_index_at_589_nm_by_polarisation": {"across c": 1.66, "along c": 2.01}, "birefringence_at_long_wavelengths": 0.307, "birefringence_at_589_nm": 0.346, "abbe_number": 23, "onset_of_direct_absorption_at_1_per_μm_eV": 4.57, "onset_above_band_gap_eV": 0.52, "onset_of_direct_absorption_at_10_per_μm_eV": 5.05, "direct_absorption_at_589_nm_per_μm": 0, "efficiency_of_an_ideal_solar_cell_0.5_μm_thick_by_direct_absorption_percent": 0.0}, "structure": {"cell": {"a": 5.335, "c": 25.043}, "sites": [["K", "3a", 0, 0, 0], ["Au", "3b", 0, 0, 0.5], ["I", "6c", 0, 0, 0.3982]], "relaxed_in": "r²SCAN+rVV10", "starting_structure": "a calculated one from the Alexandria database"}, "ground_state": {"method": "r²SCAN+rVV10", "program": "dft", "energy_above_hull_meV_per_atom": 158, "magnetic_order": "none"}, "notes_on_the_results": {"notes": ["Every transition is moved up by 0.79 eV, which makes the least direct gap 4.48 eV, as in HSE06. The band gap in HSE06 is 4.06 eV, and without phonons nothing is absorbed between the two.", "The transition across r²SCAN+rVV10's least direct gap, at Γ, is forbidden or nearly so: its Kane energy 2|p|²/m is under 0.01 eV. The first transition at that point whose mean Kane energy is 1 eV or more lies 0.50 eV higher.", "The polarisations' onsets lie close together: their spread, from where one reaches 1 per μm to where all do, is 0.02 eV.", "Up to 11 eV, the mean ε₂, smoothed by 0.1 eV, has 5 peaks, of which the lowest in energy and the most prominent are 2.0 at 5.3 eV, 7.5 at 6.9 eV, 4.5 at 7.5 eV and 2.5 at 10.2 eV.", "Spin–orbit coupling, which is left out, narrows the least direct gap by 0.36 eV, and may move the onsets by as much."]}, "run_times": {"this_property": ["HSE06 single point with band energies (4 atoms, 36 k-points, bands at 2 k-points): 11 s on 16 vCPUs (Intel Xeon).", "r²SCAN+rVV10 single point with independent-particle optics (4 atoms, 108 k-points, 65 bands, k·p interpolation between the k-points): 31 s on 4 vCPUs (Intel Xeon).", "r²SCAN+rVV10 single point with independent-particle optics (4 atoms, 108 k-points, 1 k-point for the optics, 16 empty bands): 17 s on 4 vCPUs (Intel Xeon).", "Together these used 6.1 vCPU-minutes."]}}